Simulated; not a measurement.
{"material": "amorphous Si₃₀Te₇₀ oxide", "family": "optical oxide films and glasses", "design": {"base": "Te", "second": "Si", "second_percent": 30, "third": null, "third_percent": 0, "fourth": null, "fourth_percent": 0}, "nominal_atomic_percent": {"O": 66.67, "Si": 10.0, "Te": 23.33}, "method": "One cell of this glass, which learned potentials quenched from the melt and DFT then relaxed. One cell's values scatter about the glass's. Springs kept the hot anions from pairing. So fast a quench leaves more disorder than a real glass has, and the composition may really crystallise or unmix. VASP then calculated the cells in r²SCAN+rVV10 at one k-point, without spin. A cell counts as relaxed if no force is over 0.15 eV/Å. A learned potential proposes how the ions follow a strain or a field, and directions in which it slides are pinned. That can leave one cell's modulus a fifth too high. The moduli are Voigt's averages, an upper bound. Neighbours are counted within 1.32 times the cation's usual distance to its three nearest anions, and their means are over the cations. The mean bond length averages each kind of bond's median. The formation energy is from the elements' crystals and molecules, whose runs had their own cutoff and k-meshes, with no correction. The electrons' responses are plain r²SCAN's. The spectrum is of independent electrons on a finer mesh, with the empty bands raised by HSE06's shift. Tauc's line is fitted where α is 30,000 to 200,000 per cm, and no gap is given where it ends well below the cells' lowest transitions. The index is at 633 nm, from ε∞ in a finite field, with that spectrum's dispersion.", "check_against_measurements": {"summary": "Against measurements on dense films and bulk glasses of oxides and oxynitrides, this method's mean error, and its root-mean-square error in a change, were: density 1% low and 5% (45 cases); Young's modulus 18% low and 21% (29 cases); index 1% high and 3% (34 cases); dielectric constant κ 3% low and 37% (76 cases); Tauc gap 13% low and 23% (31 cases, and 1 with no value). Over amorphous materials of all sorts, they were 1% high and 2% for 50 bond lengths, and 1% high and 13% for 53 coordination numbers. No formation energy or thermal conductivity was compared.", "properties": {"density": {"bar": "met", "least_change_taken_as_resolved": "12%"}, "Young's modulus": {"bar": "missed, with an error in a change of 21% (23% among films), against a bar of 11% and 64% for predicting no change", "least_change_taken_as_resolved": "26%"}, "refractive index": {"bar": "missed, with an error in a change of 4.1% among films, against a bar of 3.5% and 19% for predicting no change", "least_change_taken_as_resolved": "7%"}, "dielectric constant κ": {"bar": "missed, with an error in a change of 37% (45% among films), against a bar of 15% and 90% for predicting no change", "least_change_taken_as_resolved": "57%"}, "Tauc gap": {"bar": "missed, with an error in a change of 23%, against a bar of 9% and 39% for predicting no change", "least_change_taken_as_resolved": "26%"}, "mean bond length": {"bar": "missed, with an error in a change of 2.7% among films, against a bar of 2% and 22% for predicting no change", "least_change_taken_as_resolved": "4%"}, "mean coordination number": {"bar": "missed, with an error in a change of 13% (15% among films), against a bar of 10% and 69% for predicting no change", "least_change_taken_as_resolved": "17%"}}}, "atoms_in_the_cell": {"O": 66, "Si": 10, "Te": 23}, "density_g_per_cm3": 4.795, "youngs_modulus_gpa": 56.952, "mean_coordination": 4.061, "mean_bond_length_angstrom": 1.867, "formation_energy_ev_per_atom": -1.635, "static_dielectric_constant": 17.774, "refractive_index": 1.999, "tauc_gap_ev": 4.016, "bulk_modulus_gpa": 37.661, "shear_modulus_gpa": 22.818, "electronic_dielectric_constant": 3.811, "hse06_gap_between_levels_at_gamma_ev": 4.305, "failures": [], "structure_from_the_learned_potential": {"cubic_cell_side_angstrom": 11.254, "positions_angstrom": {"O": [[11.119, 8.4, 5.162], [3.349, 8.928, 8.694], [9.23, 3.137, 2.125], [3.85, 7.857, 1.969], [8.839, 7.687, 4.015], [1.302, 2.043, 8.006], [5.195, 0.709, 7.067], [9.145, 9.219, 0.79], [8.975, 10.17, 5.909], [1.3, 1.125, 2.16], [8.945, 4.633, 8.591], [2.153, 6.848, 9.946], [3.159, 2.158, 0.334], [4.891, 3.456, 1.76], [7.366, 5.095, 6.532], [7.962, 10.498, 2.841], [5.776, 7.225, 7.574], [1.463, 10.364, 4.028], [0.622, 4.455, 7.278], [5.916, 4.808, 8.581], [6.161, 5.29, 3.04], [7.167, 3.46, 4.762], [6.459, 11.191, 4.916], [1.538, 6.52, 1.654], [1.386, 7.011, 6.742], [5.973, 6.309, 10.946], [4.422, 9.356, 11.145], [1.311, 3.802, 9.828], [7.17, 4.071, 11.077], [3.783, 0.236, 9.73], [9.84, 5.649, 2.526], [3.991, 0.949, 4.341], [11.092, 8.201, 10.629], [5.574, 1.032, 0.379], [11.135, 5.629, 11.127], [3.207, 4.048, 8.018], [8.89, 10.395, 8.684], [3.739, 7.973, 5.936], [11.234, 5.854, 4.599], [3.518, 5.474, 2.907], [9.798, 3.616, 4.859], [0.282, 9.988, 1.689], [2.067, 7.604, 3.897], [8.778, 6.766, 10.657], [8.581, 1.321, 4.354], [10.75, 6.722, 8.706], [4.224, 5.337, 5.923], [0.073, 11.079, 7.265], [2.905, 10.351, 1.8], [6.304, 11.134, 9.449], [8.167, 1.881, 9.508], [5.364, 2.432, 9.443], [9.694, 0.68, 0.796], [8.623, 2.356, 6.83], [1.065, 3.707, 1.213], [6.56, 9.579, 7.155], [6.379, 7.006, 4.96], [4.506, 3.479, 4.265], [6.501, 1.463, 2.698], [9.951, 3.135, 10.757], [2.422, 2.886, 5.758], [8.435, 7.653, 6.774], [5.433, 10.001, 2.217], [2.676, 0.057, 6.605], [1.889, 9.79, 10.457], [7.032, 7.991, 1.518]], "Si": [[2.784, 6.869, 2.638], [10.353, 6.76, 10.279], [1.487, 10.776, 2.485], [1.68, 3.625, 8.26], [4.77, 4.469, 3.06], [3.471, 9.93, 9.963], [7.341, 0.507, 3.716], [8.502, 2.674, 5.258], [5.21, 0.951, 10.04], [4.14, 9.359, 1.493]], "Te": [[10.037, 9.674, 7.369], [4.667, 1.531, 2.047], [7.362, 6.164, 8.083], [5.414, 4.228, 10.298], [1.274, 1.224, 6.25], [7.454, 5.461, 4.566], [7.481, 6.191, 0.779], [10.611, 3.999, 3.111], [1.786, 8.733, 5.424], [9.535, 2.871, 8.621], [10.989, 6.038, 6.708], [7.231, 9.854, 1.19], [1.361, 8.38, 9.187], [10.494, 10.321, 0.108], [1.747, 5.298, 0.048], [7.477, 8.683, 5.456], [1.33, 2.017, 0.37], [8.522, 2.283, 0.362], [4.197, 3.41, 6.219], [3.976, 6.702, 7.291], [10.595, 7.367, 3.471], [7.088, 0.069, 7.69], [4.524, 10.955, 5.573]]}}, "structure_relaxed_by_dft": {"cubic_cell_side_angstrom": 11.395, "positions_angstrom": {"O": [[11.317, 8.466, 5.025], [3.299, 9.18, 8.917], [9.149, 3.361, 1.909], [3.416, 8.263, 2.293], [8.768, 7.801, 4.267], [1.137, 2.143, 7.833], [5.108, 0.599, 7.347], [9.248, 9.337, 1.091], [8.926, 10.109, 5.822], [1.256, 1.454, 2.054], [10.136, 4.226, 8.469], [2.078, 7.1, 10.058], [3.382, 2.271, 0.407], [5.268, 3.54, 1.624], [8.134, 5.271, 6.768], [7.84, 10.493, 3.059], [5.82, 7.203, 7.676], [1.477, 11.277, 4.24], [1.298, 4.86, 7.799], [6.113, 4.771, 8.486], [6.416, 5.272, 3.159], [7.301, 3.511, 5.09], [6.424, 11.305, 5.122], [1.543, 6.473, 1.668], [1.279, 7.234, 6.943], [6.137, 6.468, 10.859], [4.231, 9.529, 0.081], [1.735, 3.578, 9.975], [7.364, 4.23, 10.993], [3.871, 0.272, 9.969], [9.62, 5.904, 2.28], [4.158, 1.213, 4.734], [11.151, 8.338, 10.69], [5.636, 0.948, 0.487], [11.342, 5.654, 11.091], [3.516, 3.544, 7.973], [9.039, 10.773, 8.523], [3.767, 7.854, 6.197], [10.972, 5.909, 4.321], [3.896, 5.7, 2.459], [9.9, 3.57, 4.567], [0.232, 10.377, 2.044], [2.143, 6.968, 4.17], [8.929, 6.817, 10.867], [8.553, 1.272, 4.386], [10.617, 6.765, 8.775], [4.23, 5.227, 5.933], [11.334, 11.205, 6.938], [2.872, 10.792, 1.999], [6.452, 11.348, 9.62], [8.171, 2.186, 9.262], [5.53, 2.436, 9.685], [9.467, 0.633, 1.121], [9.191, 2.284, 6.714], [1.242, 3.841, 1.057], [6.607, 9.762, 7.356], [6.497, 6.774, 5.271], [4.376, 3.588, 3.977], [6.514, 1.428, 2.804], [10.244, 2.705, 10.811], [2.363, 2.961, 5.601], [8.362, 7.853, 7.072], [5.396, 10.031, 2.344], [2.601, 0.198, 6.69], [1.786, 10.067, 10.634], [7.087, 8.002, 1.611]], "Si": [[2.781, 6.845, 2.68], [10.483, 6.876, 10.433], [1.456, 11.348, 2.653], [1.966, 3.434, 8.354], [4.992, 4.586, 2.898], [3.405, 10.149, 10.222], [7.267, 0.444, 3.858], [8.702, 2.646, 5.222], [5.319, 0.959, 10.27], [3.972, 9.635, 1.689]], "Te": [[10.112, 9.831, 7.286], [4.739, 1.719, 2.023], [7.462, 6.327, 8.166], [5.593, 4.293, 10.236], [1.203, 1.226, 5.978], [7.677, 5.456, 4.699], [7.518, 6.225, 0.698], [10.59, 4.396, 2.941], [1.845, 8.325, 5.523], [9.876, 2.291, 8.592], [11.015, 5.55, 7.336], [7.196, 9.868, 1.383], [1.353, 8.658, 9.324], [10.511, 10.564, 0.498], [1.813, 5.436, 0.003], [7.425, 8.758, 5.664], [1.539, 2.16, 0.199], [8.664, 2.358, 0.358], [4.207, 3.191, 5.938], [4.058, 6.438, 7.378], [10.461, 7.573, 3.495], [7.059, 0.143, 7.794], [4.408, 11.132, 5.802]]}}, "run_times": ["melt and quench on the learned potential PET-MAD-S 1.6 (with VASP's single points, to correct its pressure), 6 runs (99 to 102 atoms): 5,540 to 8,357 s each on 4 vCPUs (AMD EPYC).", "r²SCAN+rVV10 relaxation in VASP, 6 runs (99 to 102 atoms): 455 to 851 s each on 16 vCPUs (AMD EPYC).", "r²SCAN response to a field in VASP, 4 runs (99 to 102 atoms): 1,067 to 2,328 s each on 16 vCPUs (AMD EPYC, Intel Xeon).", "r²SCAN+rVV10 force constants in VASP, 4 runs (99 to 102 atoms): 450 to 661 s each on 16 vCPUs (AMD EPYC, Intel Xeon).", "r²SCAN+rVV10 elastic constants in VASP, 6 runs (99 to 102 atoms): 787 to 1,238 s each on 16 vCPUs (AMD EPYC, Intel Xeon).", "HSE06 levels in VASP, 4 runs (99 to 102 atoms): 152 to 298 s each on 16 vCPUs (AMD EPYC).", "r²SCAN optical spectrum in VASP, 4 runs (99 to 102 atoms): 433 to 935 s each on 16 vCPUs (AMD EPYC, Intel Xeon).", "r²SCAN response to a field in VASP (again, by damped steps, as the Born charges had missed their sum rule) (99 atoms): 2,824 s on 16 vCPUs (AMD EPYC)."]}